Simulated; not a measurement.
{"material": "amorphous Si₇₉Mg₂₁ oxynitride with 20% N", "family": "silicate, aluminate and oxynitride glasses", "design": {"Al": 0, "Mg": 21, "Sr": 0, "La": 0, "Y": 0, "Sc": 0, "Ta": 0, "Ti": 0, "nitrogen": 20}, "nominal_atomic_percent": {"Si": 30.07, "Mg": 7.99, "O": 49.55, "N": 12.39}, "method": "A learned potential (a NEP fitted to r²SCAN) cooled 16 melts of about 402 atoms from 4134 K at 7 K/ps in LAMMPS. Anions were kept from pairing in the melts, and any percentage of N in the name is of the anions. The densities and neighbours are the potential's, at 300 K, over the 16 that stayed amorphous. The mean coordination counts the anions around a cation, which lie within 2.7 Å of Mg and 2.1 Å of Si, or 0.1 Å more for nitrogen. The neighbours are counted in the same way. The rest are means over small cells, which the potential quenched faster. r²SCAN in the DFT code relaxed the atoms without spin, in a cell whose volume the potential had set, and HSE06 was run on the result. A gap lies between a cell's highest filled and lowest empty levels at Γ, so tail and defect states count. The formation energy is from the elements' crystals and O₂ and N₂ molecules, with no correction. The quench is many orders of magnitude faster than any real melt's, and the glass has no hydrogen or pores, so a deposited film may be denser or lighter. This composition may crystallise, unmix or lose nitrogen when it is really melted.", "check_against_measurements": {"summary": "This method's density was compared with 56 measurements on bulk silicate, aluminate and oxynitride glasses, of which 23 were new after the potential's last refit. It was 4% low on average and 11% low at worst, in the only glass with Ta, and a change between two glasses was off by 3.7% (root mean square). Only one glass had Ti, and every one with nitrogen also had Mg, Sr, Sc, Y or La. The number density is the same quantity over the known mean mass, so it has the same errors. No deposited film was compared, and nor was any gap, formation energy or coordination number.", "properties": {"density": {"bar": "met", "least_change_taken_as_resolved": "8%"}, "number density": {"bar": "met", "least_change_taken_as_resolved": "8%"}}}, "density_g_per_cm3": {"mean": 2.551, "standard_error": 0.008}, "atoms_per_nm3": {"mean": 76.633, "standard_error": 0.25}, "mean_coordination": {"mean": 4.136, "standard_error": 0.005}, "formation_energy_ev_per_atom": {"mean": -2.469, "standard_error": 0.012}, "r2scan_gap_ev": {"mean": 3.634, "standard_error": 0.103}, "hse06_gap_ev": {"mean": 4.565, "standard_error": 0.098}, "each_glass_density_g_per_cm3": [2.56, 2.473, 2.584, 2.58, 2.516, 2.58, 2.582, 2.533, 2.55, 2.598, 2.587, 2.521, 2.542, 2.528, 2.551, 2.537], "neighbours": {"Mg": {"O": {"number": 3.836, "distance_angstrom": 2.103}, "N": {"number": 0.788, "distance_angstrom": 2.186}}, "Si": {"O": {"number": 2.929, "distance_angstrom": 1.638}, "N": {"number": 1.077, "distance_angstrom": 1.726}}}, "small_cells": {"asked": 6, "relaxed": 6, "with_hse06": 6, "whose_relaxation_ended_early": 0, "with_crystalline_order": 0}, "run_times": ["a learned potential's quench at 7 K/ps in LAMMPS, 4 melts to a run, 4 runs (402 atoms): 4,638 to 5,157 s each on 4 vCPUs (AMD EPYC).", "a learned potential's quench of 6 small cells in LAMMPS (79 atoms): 313 s on 4 vCPUs (AMD EPYC).", "r²SCAN relaxation, 6 runs (79 to 82 atoms): 26 to 75 s each on 16 vCPUs (AMD EPYC, Intel Xeon).", "r²SCAN single point, 6 runs (79 to 82 atoms): 7 to 19 s each on 16 vCPUs (AMD EPYC, Intel Xeon).", "HSE06 single point, 6 runs (79 to 82 atoms): 20 to 53 s each on 16 vCPUs (AMD EPYC, Intel Xeon)."]}